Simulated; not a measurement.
{"formula": "AgSO3F", "space_group": "P2_1", "property": "electronic permittivity and Born charges", "method": {"name": "HSE06 perturbation theory, with the ions held, on the structure from r²SCAN", "program": "dft", "known_error": "In our tests of HSE06 on 19 crystals without moments, the electronic permittivity was typically 2% from the measured one, and at worst 35% too low."}, "notes": ["The indices and the reflectance, at normal incidence, hold well below the gap and above the vibrations, and the polarisability is by Clausius and Mossotti's relation. A single permittivity is a mean over directions, and the single index and the reflectance follow from the mean electronic permittivity. The principal indices are listed lowest first, and the birefringence is their spread.", "Tensors have x along a and y in the plane of a and b, and a Born tensor is that of the atom at its site's listed position, with a row for each direction of the field. An element's sites are numbered in the structure's order.", "The structure's stability wasn't tested in HSE06.", "The remaining notes are on the crystal's structure and ground state.", "r²SCAN puts Cu's and Ag's filled d levels too high, so such a compound's gap is typically 0.8 to 1.5 eV too narrow, and can close."], "structure": {"cell": {"a": 5.402, "b": 8.205, "c": 7.57, "beta": 94.94}, "sites": [["Ag", "2a", 0.2074, 0, 0.1942], ["Ag", "2a", 0.2076, 0.5253, 0.2227], ["S", "2a", 0.2742, 0.2844, 0.6511], ["S", "2a", 0.3231, 0.7619, 0.8228], ["O", "2a", 0.0593, 0.2676, 0.7523], ["O", "2a", 0.2156, 0.6151, 0.8896], ["O", "2a", 0.2201, 0.9144, 0.8791], ["O", "2a", 0.2632, 0.4164, 0.5261], ["O", "2a", 0.4067, 0.2599, 0.1705], ["O", "2a", 0.488, 0.7646, 0.2457], ["F", "2a", 0.2396, 0.7582, 0.6177], ["F", "2a", 0.2587, 0.1233, 0.5315]], "relaxed_in": "r²SCAN", "starting_structure": "a calculated one from the Materials Project"}, "values": {"electronic_permittivity": 2.52, "refractive_index": 1.59, "principal_refractive_indices": [1.55, 1.594, 1.618], "birefringence": 0.068, "reflectance_below_the_gap": 0.052, "electronic_polarisability_Å3_per_formula_unit": 6.71, "electronic_permittivity_tensor": [[2.62, 0, -0.02], [0, 2.54, 0], [-0.02, 0, 2.41]], "born_charges_e": [{"site": "Ag1", "mean": 1.4, "tensor": [[1.49, 0.12, 0], [-0.02, 1.49, 0.06], [0, -0.11, 1.22]]}, {"site": "Ag2", "mean": 1.43, "tensor": [[1.43, -0.11, 0], [0.02, 1.53, -0.13], [0.01, 0.04, 1.34]]}, {"site": "S1", "mean": 3.54, "tensor": [[4.1, -0.01, -0.02], [0, 3.12, -0.13], [0.03, -0.18, 3.39]]}, {"site": "S2", "mean": 3.49, "tensor": [[3.78, 0, -0.24], [-0.05, 3.72, 0.01], [-0.4, 0.01, 2.97]]}, {"site": "O1", "mean": -1.38, "tensor": [[-2.03, -0.13, 0.55], [-0.07, -1.04, 0.07], [0.55, 0.13, -1.06]]}, {"site": "O2", "mean": -1.33, "tensor": [[-1.31, -0.5, 0.16], [-0.54, -1.7, 0.26], [0.23, 0.32, -0.99]]}, {"site": "O3", "mean": -1.34, "tensor": [[-1.27, 0.5, 0.12], [0.56, -1.74, -0.27], [0.19, -0.33, -1.0]]}, {"site": "O4", "mean": -1.22, "tensor": [[-0.91, 0, 0.04], [-0.01, -1.28, 0.66], [0, 0.53, -1.46]]}, {"site": "O5", "mean": -1.36, "tensor": [[-2.16, -0.03, 0.15], [-0.05, -1.23, -0.01], [0.17, -0.04, -0.67]]}, {"site": "O6", "mean": -1.38, "tensor": [[-1.99, -0.15, -0.58], [-0.08, -1.02, -0.08], [-0.6, -0.14, -1.14]]}, {"site": "F1", "mean": -0.89, "tensor": [[-0.56, 0, -0.18], [0, -0.52, -0.04], [-0.17, -0.02, -1.58]]}, {"site": "F2", "mean": -0.97, "tensor": [[-0.56, 0.01, 0.02], [0, -1.33, -0.63], [-0.01, -0.62, -1.01]]}]}, "ground_state": {"method": "r²SCAN", "program": "dft", "energy_above_hull_meV_per_atom": 0, "magnetic_order": "none"}, "run_times": {"this_property": ["HSE06 single point (24 atoms, 8 k-points): 19 s on 16 vCPUs (Intel Xeon).", "HSE06 DFPT permittivity and Born charges with their ground state (24 atoms, 8 k-points, further k-points of its own for the field's response): 92 s on 16 vCPUs (Intel Xeon).", "Together these used 30 vCPU-minutes."]}}